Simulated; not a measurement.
{"material": "amorphous Ta₆₃Al₂₄La₁₃ oxide", "family": "amorphous high-κ oxides", "design": {"base": "Ta", "second": "La", "second_percent": 13, "third": "Al", "third_percent": 24, "fourth": null, "fourth_percent": 0, "nitrogen": 0}, "nominal_atomic_percent": {"Al": 7.67, "La": 4.15, "O": 68.05, "Ta": 20.13}, "method": "One cell of this glass, which learned potentials quenched from the melt and DFT then relaxed. One cell's values scatter about the glass's. Springs kept the hot anions from pairing. So fast a quench leaves more disorder than a real glass has, and the composition may really crystallise or unmix. VASP then calculated the cells in r²SCAN+rVV10 at one k-point, without spin. A cell counts as relaxed if no force is over 0.15 eV/Å. A learned potential proposes how the ions follow a strain or a field, and directions in which it slides are pinned. That can leave one cell's modulus a fifth too high. The moduli are Voigt's averages, an upper bound. Neighbours are counted within 1.32 times the cation's usual distance to its three nearest anions, and their means are over the cations. The mean bond length averages each kind of bond's median. The formation energy is from the elements' crystals and molecules, whose runs had their own cutoff and k-meshes, with no correction. The electrons' responses are plain r²SCAN's. The spectrum is of independent electrons on a finer mesh, with the empty bands raised by HSE06's shift. Tauc's line is fitted where α is 30,000 to 200,000 per cm, and no gap is given where it ends well below the cells' lowest transitions. The index is at 633 nm, from ε∞ in a finite field, with that spectrum's dispersion.", "check_against_measurements": {"summary": "Against measurements on dense films and bulk glasses of oxides and oxynitrides, this method's mean error, and its root-mean-square error in a change, were: density 1% low and 5% (45 cases); Young's modulus 18% low and 21% (29 cases); index 1% high and 3% (34 cases); dielectric constant κ 3% low and 37% (76 cases); Tauc gap 13% low and 23% (31 cases, and 1 with no value). Over amorphous materials of all sorts, they were 1% high and 2% for 50 bond lengths, and 1% high and 13% for 53 coordination numbers. No formation energy or thermal conductivity was compared.", "properties": {"density": {"bar": "met", "least_change_taken_as_resolved": "12%"}, "Young's modulus": {"bar": "missed, with an error in a change of 21% (23% among films), against a bar of 11% and 64% for predicting no change", "least_change_taken_as_resolved": "26%"}, "refractive index": {"bar": "missed, with an error in a change of 4.1% among films, against a bar of 3.5% and 19% for predicting no change", "least_change_taken_as_resolved": "7%"}, "dielectric constant κ": {"bar": "missed, with an error in a change of 37% (45% among films), against a bar of 15% and 90% for predicting no change", "least_change_taken_as_resolved": "57%"}, "Tauc gap": {"bar": "missed, with an error in a change of 23%, against a bar of 9% and 39% for predicting no change", "least_change_taken_as_resolved": "26%"}, "mean bond length": {"bar": "missed, with an error in a change of 2.7% among films, against a bar of 2% and 22% for predicting no change", "least_change_taken_as_resolved": "4%"}, "mean coordination number": {"bar": "missed, with an error in a change of 13% (15% among films), against a bar of 10% and 69% for predicting no change", "least_change_taken_as_resolved": "17%"}}}, "atoms_in_the_cell": {"Al": 7, "La": 5, "O": 68, "Ta": 20}, "density_g_per_cm3": 6.606, "youngs_modulus_gpa": 83.301, "mean_coordination": 5.531, "mean_bond_length_angstrom": 2.047, "formation_energy_ev_per_atom": -3.176, "static_dielectric_constant": 14.979, "refractive_index": 1.979, "tauc_gap_ev": 5.056, "bulk_modulus_gpa": 57.299, "shear_modulus_gpa": 33.117, "electronic_dielectric_constant": 3.783, "hse06_gap_between_levels_at_gamma_ev": 4.89, "failures": [], "structure_from_the_learned_potential": {"cubic_cell_side_angstrom": 11.264, "positions_angstrom": {"Al": [[3.344, 3.319, 6.333], [9.637, 8.696, 6.395], [4.117, 5.608, 4.061], [3.97, 3.937, 1.423], [4.245, 10.928, 6.558], [11.181, 6.503, 1.425], [5.585, 8.358, 7.241]], "La": [[9.407, 3.193, 3.04], [6.581, 4.106, 6.491], [2.462, 6.767, 6.814], [1.002, 10.992, 1.64], [0.721, 0.163, 5.476]], "O": [[6.621, 9.346, 8.256], [5.044, 3.398, 8.991], [4.369, 5.445, 2.3], [2.658, 2.781, 8.075], [8.93, 3.874, 6.928], [2.37, 1.405, 10.183], [8.499, 9.898, 5.827], [4.091, 4.81, 7.068], [4.318, 0.539, 8.08], [11.023, 9.454, 7.173], [1.122, 0.266, 8.03], [6.645, 5.465, 8.365], [10.165, 7.944, 4.912], [3.274, 3.878, 11.074], [1.273, 1.212, 3.394], [7.274, 3.061, 4.244], [10.817, 1.019, 9.945], [7.456, 0.25, 3.857], [5.563, 9.589, 10.732], [10.557, 1.816, 1.424], [9.085, 7.395, 7.393], [0.525, 6.582, 3.083], [6.461, 8.066, 5.695], [3.035, 4.402, 4.753], [7.661, 8.445, 3.513], [9.103, 3.146, 10.649], [3.048, 10.888, 5.217], [7.942, 1.916, 1.376], [10.948, 8.402, 1.632], [2.768, 3.138, 2.295], [7.29, 5.861, 2.637], [0.243, 5.815, 6.797], [4.99, 5.846, 10.759], [5.246, 1.687, 2.995], [0.575, 3.697, 9.968], [2.625, 5.84, 9.059], [2.224, 9.082, 2.985], [4.841, 2.439, 5.749], [7.793, 0.359, 10.345], [3.631, 7.175, 4.671], [0.148, 3.847, 3.807], [11.207, 10.196, 3.598], [7.575, 5.596, 11.262], [4.637, 7.146, 8.062], [10.163, 6.911, 11.066], [3.394, 10.35, 1.086], [5.696, 3.634, 1.163], [1.375, 6.076, 0.511], [11.056, 2.552, 7.511], [9.864, 10.705, 0.669], [5.762, 11.033, 5.643], [5.75, 5.613, 4.748], [9.942, 1.642, 5.067], [10.132, 4.968, 1.313], [5.097, 1.416, 10.95], [5.564, 7.702, 1.403], [9.243, 9.531, 9.376], [1.546, 8.517, 5.341], [8.445, 5.797, 5.387], [0.296, 9.523, 10.261], [9.586, 0.383, 7.728], [5.007, 9.463, 3.449], [2.036, 2.296, 5.638], [6.239, 11.024, 1.53], [9.772, 5.327, 9.035], [8.031, 8.725, 0.059], [4.127, 9.154, 6.582], [7.386, 1.779, 6.467]], "Ta": [[9.269, 1.945, 6.729], [9.957, 8.842, 11.241], [4.908, 5.42, 8.89], [10.867, 10.502, 8.727], [1.745, 2.985, 3.855], [3.371, 9.091, 4.423], [9.27, 5.006, 10.849], [5.02, 9.634, 1.317], [0.341, 8.309, 3.804], [6.019, 5.945, 1.136], [6.1, 1.677, 1.287], [7.252, 6.727, 4.35], [7.272, 9.86, 9.944], [0.994, 2.088, 8.847], [9.42, 1.276, 0.07], [1.889, 4.923, 10.469], [4.039, 1.826, 9.399], [9.744, 5.672, 7.194], [6.228, 1.578, 4.669], [7.095, 9.856, 4.665]]}}, "structure_relaxed_by_dft": {"cubic_cell_side_angstrom": 11.2, "positions_angstrom": {"Al": [[3.272, 3.337, 6.317], [9.564, 8.646, 6.344], [4.084, 5.608, 4.031], [3.95, 3.913, 1.389], [4.219, 10.896, 6.544], [11.18, 6.425, 1.44], [5.566, 8.32, 7.177]], "La": [[9.289, 3.255, 3.052], [6.509, 4.082, 6.464], [2.419, 6.834, 6.828], [1.029, 10.964, 1.608], [0.693, 0.187, 5.426]], "O": [[6.603, 9.317, 8.171], [5.068, 3.392, 8.862], [4.367, 5.398, 2.289], [2.6, 2.829, 8.072], [8.835, 3.839, 6.933], [2.323, 1.409, 10.158], [8.474, 9.874, 5.748], [4.033, 4.837, 7.019], [4.273, 0.563, 8.063], [10.969, 9.344, 7.141], [1.127, 0.288, 7.982], [6.605, 5.516, 8.287], [10.07, 7.878, 4.861], [3.331, 3.793, 10.924], [1.318, 1.215, 3.372], [7.152, 3.066, 4.225], [10.76, 0.974, 9.918], [7.373, 0.281, 3.796], [5.539, 9.455, 10.656], [10.503, 1.811, 1.456], [8.993, 7.346, 7.332], [0.584, 6.524, 3.104], [6.451, 8.019, 5.647], [3.023, 4.376, 4.702], [7.617, 8.388, 3.438], [9.063, 3.071, 10.555], [3.043, 10.876, 5.191], [7.905, 1.911, 1.403], [10.859, 8.291, 1.67], [2.635, 3.234, 2.198], [7.356, 5.748, 2.616], [0.264, 5.806, 6.721], [4.99, 5.815, 10.711], [5.129, 1.656, 2.963], [0.528, 3.705, 9.993], [2.595, 5.834, 9.033], [2.199, 9.045, 2.952], [4.751, 2.42, 5.746], [7.72, 0.34, 10.35], [3.588, 7.156, 4.662], [0.1, 3.857, 3.831], [11.109, 10.158, 3.546], [7.595, 5.514, 11.173], [4.593, 7.165, 8.042], [10.232, 6.819, 10.973], [3.392, 10.253, 1.065], [5.693, 3.625, 1.157], [1.496, 6.018, 0.602], [10.952, 2.547, 7.5], [9.831, 10.601, 0.694], [5.733, 10.964, 5.624], [5.724, 5.608, 4.7], [9.858, 1.667, 5.026], [10.125, 4.909, 1.314], [5.033, 1.419, 10.911], [5.581, 7.604, 1.454], [9.211, 9.477, 9.338], [1.516, 8.558, 5.312], [8.438, 5.694, 5.326], [0.335, 9.432, 10.205], [9.546, 0.347, 7.667], [4.994, 9.425, 3.439], [1.958, 2.328, 5.628], [6.229, 10.924, 1.507], [9.743, 5.304, 8.947], [8.007, 8.595, 0.036], [4.094, 9.116, 6.532], [7.297, 1.758, 6.422]], "Ta": [[9.181, 1.925, 6.7], [9.928, 8.743, 11.176], [4.872, 5.422, 8.834], [10.84, 10.428, 8.674], [1.709, 3.019, 3.824], [3.342, 9.076, 4.409], [9.297, 4.928, 10.757], [5.012, 9.517, 1.307], [0.322, 8.271, 3.759], [6.045, 5.839, 1.13], [6.058, 1.629, 1.294], [7.255, 6.672, 4.299], [7.244, 9.775, 9.876], [0.944, 2.095, 8.851], [9.356, 1.241, 0.123], [1.907, 4.887, 10.445], [4.001, 1.875, 9.361], [9.693, 5.638, 7.104], [6.127, 1.562, 4.647], [7.055, 9.802, 4.588]]}}, "run_times": ["melt and quench on the learned potential PET-MAD-S 1.6 (with VASP's single points, to correct its pressure), 6 runs (100 to 101 atoms): 6,589 to 14,113 s each on 4 vCPUs (AMD EPYC).", "r²SCAN+rVV10 relaxation in VASP, 6 runs (100 to 101 atoms): 938 to 3,198 s each on 16 vCPUs (AMD EPYC).", "r²SCAN response to a field in VASP, 4 runs (100 atoms): 2,029 to 2,848 s each on 16 vCPUs (AMD EPYC, Intel Xeon).", "r²SCAN+rVV10 force constants in VASP, 4 runs (100 atoms): 580 to 1,584 s each on 16 vCPUs (AMD EPYC, Intel Xeon).", "r²SCAN+rVV10 elastic constants in VASP, 6 runs (100 to 101 atoms): 1,029 to 2,709 s each on 16 vCPUs (AMD EPYC).", "HSE06 levels in VASP, 4 runs (100 atoms): 251 to 510 s each on 16 vCPUs (AMD EPYC, Intel Xeon).", "r²SCAN optical spectrum in VASP, 4 runs (100 atoms): 699 to 1,396 s each on 16 vCPUs (AMD EPYC, Intel Xeon)."]}